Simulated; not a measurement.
{"formula": "MnZrO3", "space_group": "R3c", "property": "effective masses", "method": {"name": "r²SCAN+U without spin–orbit coupling or phonons, as the bare bands' conductivity masses, averaged over each edge's carriers at 300 K", "program": "The DFT code and BoltzTraP2 26.3.1"}, "notes": ["A carrier's mass is the harmonic mean over directions.", "The distance to the next band is the least at one k-point, among the states within 0.1 eV of the edge.", "The moments are held in their order, which a real crystal may have lost at 300 K. Another order, even of nearly the same energy, can halve or double a heavy mass.", "These masses can depend strongly on the U, and with the same U two codes differed by a quarter in one of our tests. Real carriers in such a crystal may hop as small polarons, which are left out.", "Coordinates of k are in the reciprocal axes of the conventional cell.", "The remaining notes are on the crystal's structure and ground state.", "In our tests on oxides of divalent Mn or Ni, the gap in r²SCAN with a U was mostly too narrow, by up to 1.8 eV.", "r²SCAN+U can choose the wrong magnetic order, or give one to a crystal that really has none."], "caution": "Some of these results are doubtful; see the notes after them.", "structure": {"cell": {"a": 5.41, "c": 14.456}, "sites": [["Mn", "6a", 0, 0, 0], ["Zr", "6a", 0, 0, 0.2165], ["O", "18b", 0.044, 0.3547, 0.2825]], "relaxed_in": "r²SCAN+U (U = 1.7 eV on Mn)", "starting_structure": "a calculated one from the Materials Project"}, "values": {"electron_mass_mₑ": 3.7, "electron_masses_by_direction_mₑ": {"in the ab plane": 3.3, "along c": 5.0}, "electron_density_of_states_mass_mₑ": 10, "effective_density_of_conduction_states_at_300_K_per_cm3": 7.9e+20, "conduction_bottom_at": "Γ", "distance_to_the_next_conduction_band_of_its_spin_eV": 0.02, "hole_mass_mₑ": 6.9, "hole_masses_by_direction_mₑ": {"in the ab plane": 12, "along c": 3.7}, "hole_density_of_states_mass_mₑ": 17, "effective_density_of_valence_states_at_300_K_per_cm3": 1.8e+21, "valence_top_at": "near k = (0, 0, 0.2)", "distance_to_the_next_valence_band_of_its_spin_eV": 0.0}, "ground_state": {"method": "r²SCAN+U", "program": "dft", "energy_above_hull_meV_per_atom": 28, "magnetic_order": "antiferromagnetic"}, "notes_on_the_results": {"on_the_method": {"known_error": "We have no test on magnets or on bands as narrow as its electrons' and holes', whose masses depend strongly on the functional and the U, and whose real carriers often hop as small polarons."}}, "run_times": {"this_property": ["r²SCAN+U single point with band energies, 6 runs (10 atoms, 7×7×7 k-mesh, spin-polarised): from 10 s (bands at 1 k-point) to 32 s (bands at 320 k-points) on 16 vCPUs (AMD EPYC), summing to 2.2 min.", "BoltzTraP2, band interpolation and Boltzmann transport (10 atoms, 10 bands, 610 irreducible k-points): 10 s on 4 vCPUs (AMD EPYC).", "Together these used 35 vCPU-minutes."]}}